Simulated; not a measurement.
{"formula": "Rb2Pu2O7", "space_group": "Imma", "property": "magnetic ground state among collinear orders", "method": {"name": "r²SCAN+U (U = 1 eV on Pu)", "program": "dft", "known_error": "Our tests don't give its error for the magnetic order of a compound of Np or Pu, and it can choose the wrong order, or give one to a crystal that really has none."}, "notes": ["The moments are spins alone, and a site's is that within a sphere whose radius is about 0.4 of its atom's shortest bond.", "A label such as Pu1 counts that element's sites, in the structure's order.", "The values with spin–orbit coupling rest on a further run, with no atom moved and the spins started along c. All the others leave it out. A small change in an actinide's spin doesn't show that the coupling matters little.", "The moments on plutonium are the spins alone, without the orbital moment, which opposes the spin and is usually as large or larger. The real moments on plutonium, and their order, may be quite different, or they may vanish.", "With spin–orbit coupling a gap in r²SCAN+U is usually too narrow, so it needn't be nearer the real one than the gap without."], "caution": "Some of these results are doubtful; see the notes after them.", "values": {"magnetic_order": "ferromagnetic", "kind_of_order_is_decided_in_this_method": false, "net_moment_μB_per_formula_unit": 4.0, "magnetisation_T": 0.25, "site_moments_μB": {"Pu1": 1.74, "Pu2": 2.12, "O1": -0.11, "O2": -0.1, "O3": -0.12}, "with_spin_orbit": {"sizes_of_spin_moments_μB": {"Pu": {"from": 1.6, "to": 1.98}}, "net_spin_moment_μB_per_formula_unit": 3.8}, "without_it_on_the_same_k_points": {"sizes_of_spin_moments_μB": {"Pu": {"from": 1.74, "to": 2.12}}, "net_spin_moment_μB_per_formula_unit": 4.0}, "list_of_orders": [{"order": "parallel spins", "energy_meV_per_magnetic_atom": 0}, {"order": "spins opposed in half of the Pu1–Pu2 pairs at 4.03 Å, all of the Pu2–Pu2 pairs at 4.08 Å and none of the Pu1–Pu1 pairs at 5.58 Å", "energy_meV_per_magnetic_atom": 0.8}, {"order": "spins opposed in half of the Pu1–Pu2 pairs at 4.03 Å, all of the Pu2–Pu2 pairs at 4.08 Å and all of the Pu1–Pu1 pairs at 5.58 Å", "energy_meV_per_magnetic_atom": 1.6}]}, "structure": {"cell": {"a": 8.163, "b": 11.156, "c": 8.316}, "sites": [["Rb", "4a", 0, 0, 0], ["Rb", "4c", 0.25, 0.25, 0.25], ["Pu", "4b", 0, 0, 0.5], ["Pu", "4d", 0.25, 0.25, 0.75], ["O", "4e", 0, 0.25, 0.8311], ["O", "8h", 0, 0.081, 0.3122], ["O", "16j", 0.1986, 0.1232, 0.5813]], "relaxed_in": "r²SCAN+U (U = 1 eV on Pu)", "starting_structure": "a calculated one from the Alexandria database"}, "ground_state": {"method": "r²SCAN+U", "program": "dft", "energy_above_hull_meV_per_atom": 40}, "notes_on_the_results": {"notes": ["By their coarse meshes of k-points, the list's energies can be several meV off.", "The crystal lies 40 meV per atom above another structure of this formula, one built by analogy with a form of Rb₂U₂O₇, in space group P-1.", "The magnetic order is undecided, since the lowest states are too close to rank with confidence. One of them has a net moment of 2.0 μB per formula unit, and the values are for another. The pairs that O bridges at over 140° are Pu–O–Pu at 4.03 Å (142°) and 4.08 Å (143°).", "This is the lowest state found from 13 collinear starts. The list's distances and energies, per Pu, are from rougher runs with fewer k-points, on the structure relaxed from parallel spins. With the full k-points, and relaxed only where that promised a gain, the best other state lies 0.8 meV per Pu higher. The gap depends on the order: in r²SCAN+U and on the same k-points, another state, with a net moment of 2.0 μB per formula unit, has a gap that is 0.42 eV wider. In the rougher runs, an opposed order at +1.6 meV per Pu has a gap in r²SCAN+U that is 0.49 eV wider than parallel spins'. The list leaves out further states, from +1.6 up.", "The electrons with a U may settle in several states, and this is the lowest that a search found in this cell."]}}